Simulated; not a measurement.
{"formula": "Rb2MoS4", "space_group": "Pnma", "property": "relaxed structure and formation energy", "method": {"name": "r²SCAN+rVV10", "program": "dft", "known_error": "On compounds with a large volume per atom in our tests, it missed measured formation enthalpies by 0.06 eV per atom and volumes by 1.7% on average. Its competing phases and elements may have used one too. Put on one zero, their energies agreed within 0.13 meV per atom in nine of ten, but about one magnetic run in fifty ended in another state."}, "notes": ["A learned potential took the relaxation's first steps, and DFT finished it. No distortion of lower symmetry was looked for, except any that an order of spins or orbitals brings, so the crystal may be unstable against one.", "The hull is built from a list of measured and predicted phases of these elements, in the same method. Most of those were relaxed by a learned potential and then loosely by DFT, which in a few left the potential's cell as it was.", "In our tests the cohesive energies of 22 transition metals missed by 0.4 eV per atom on average, and a compound carries its elements' errors in proportion.", "A label such as Rb1 counts that element's sites, in the structure's order.", "The formation energy is relative to bcc Rb, bcc Mo and orthorhombic S₈.", "Our list of phases has no other structure of this formula, so none was compared.", "The gap in r²SCAN+rVV10 is typically 20 to 30% too narrow, by our tests."], "structure": {"cell": {"a": 9.619, "b": 6.964, "c": 12.34}, "sites": [["Rb", "4c", 0.0413, 0.25, 0.1654], ["Rb", "4c", 0.3404, 0.25, 0.8909], ["Mo", "4c", 0.2513, 0.25, 0.5733], ["S", "4c", 0.2128, 0.25, 0.3988], ["S", "4c", 0.4757, 0.25, 0.6084], ["S", "8d", 0.1544, 0.5032, 0.6446]], "relaxed_in": "r²SCAN+rVV10", "before_relaxation": {"source": "a measured one from the Crystallography Open Database", "space_group": "Pnma", "cell": {"a": 9.66, "b": 7.035, "c": 12.436}, "sites": [["Rb", "4c", 0.0373, 0.25, 0.1673], ["Rb", "4c", 0.3429, 0.25, 0.8935], ["Mo", "4c", 0.253, 0.25, 0.5755], ["S", "4c", 0.2084, 0.25, 0.4036], ["S", "4c", 0.4765, 0.25, 0.6059], ["S", "8d", 0.1592, 0.5008, 0.648]]}}, "values": {"formation_energy_eV_per_atom": -1.137, "energy_above_hull_meV_per_atom": 0, "cohesive_energy_eV_per_atom": 3.99, "band_gap_eV": 1.73, "gap_is_direct": true, "least_direct_gap_eV": 1.73, "density_g_per_cm3": 3.18, "volume_Å3_per_atom": 29.52, "magnetic_order": "none", "dimensions_of_bonding": 3, "is_polar": false, "nearest_neighbours_Å": {"Mo–S": 2.18, "Rb–S": 3.26}, "neighbours": {"Rb1": "9 S at 3.26 to 3.56 Å", "Rb2": "10 S at 3.51 to 3.94 Å [1 more S at 4.42 Å]", "Mo": "4 S (2 at 2.18, 1 at 2.19 and 1 at 2.20 Å) [MoS₄ tetrahedron]", "S1": "1 Mo at 2.19 Å and 4 Rb (1 at 3.26, 1 at 3.32 and 2 at 3.52 Å)", "S2": "1 Mo at 2.20 Å and 5 Rb at 3.44 to 3.72 Å", "S3": "1 Mo at 2.18 Å and 5 Rb at 3.40 to 3.94 Å"}, "shortest_distances_of_other_pairs_Å": {"Rb–Mo": 3.98}, "lowest_mixture_of_other_formulas": [{"formula": "Rb3MoS4", "space_group": "Pnma", "share_of_atoms": 0.457, "formation_energy_eV_per_atom": -1.199, "structure_is_by_analogy": true}, {"formula": "Rb2S3", "space_group": "Cmc2_1", "share_of_atoms": 0.286, "formation_energy_eV_per_atom": -0.976, "structure_is_from": "the Materials Project"}, {"formula": "MoS2", "space_group": "P6_3/mmc", "share_of_atoms": 0.257, "formation_energy_eV_per_atom": -0.991, "structure_is_from": "the Materials Project"}], "energy_above_that_mixture_meV_per_atom": -55}, "measured": ["Measured at an unlisted temperature: a = 9.660 Å, b = 7.035 Å and c = 12.436 Å (Ellermeier et al., Acta Crystallographica C, 1999; COD 2009188). The relaxed volume is 2.2% smaller. In the measured cell, the relaxed fractional coordinates put every atom within 0.08 Å of its measured place.", "Measured: volume 30.18 Å³/atom (293 K, diffraction)."], "notes_on_the_results": {"notes": ["No moments survive from a start with parallel spins.", "The band gap is direct, at Γ."]}, "run_times": {"relaxation_and_ground_state": ["The learned potential PET-MAD, first guess at the structure, which DFT may not use (28 atoms): 16 s on 4 vCPUs (Intel Xeon).", "r²SCAN+rVV10 single point, 2 runs (28 atoms): 13 s (12 k-points, spin-polarised) and 17 s (48 k-points) on 16 vCPUs (AMD EPYC).", "r²SCAN+rVV10 relaxation (28 atoms, 12 k-points, 6 steps): 16 s on 16 vCPUs (AMD EPYC).", "r²SCAN+rVV10 single point with band energies, 2 runs (28 atoms, 12 k-points): 7 s (bands at 4 k-points) and 17 s (bands at 47 k-points) on 16 vCPUs (AMD EPYC).", "Together these used 20 vCPU-minutes."]}}